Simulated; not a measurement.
{"formula": "Ca2MgO3", "space_group": "P-3m1", "property": "large polarons", "method": {"name": "r²SCAN, by Fröhlich's model and Feynman's solution of it, from the band masses, the Born charges and the vibrations at Γ", "program": "dft", "known_error": "In our tests on six simple semiconductors and halides, the electrons' coupling lay within 20% of the value that follows from measurements in five (listed by Devreese, arXiv:cond-mat/0004497) and was half of it in CuCl (whose measured phonon we took from memory), and holes, edges of d or f bands and compounds of Pb, Bi or Po weren't tested."}, "notes": ["Masses are in electron masses, at the polar phonons' energy from each band edge, and α is the Fröhlich coupling. The model leaves out short-range forces, which can trap a carrier whatever its α.", "The remaining notes are on the crystal's structure and ground state.", "The gap in r²SCAN is typically 20 to 30% too narrow, by our tests."], "values": {"electron_frohlich_coupling": 2.54, "electron_polaron_binding_meV": 196, "electron_polaron_mass_m_e": 1.3, "hole_frohlich_coupling": 3.5, "hole_polaron_binding_meV": 273, "hole_polaron_mass_m_e": 3.7, "mean_longitudinal_polar_phonon_meV": 74}, "structure": {"cell": {"a": 3.257, "c": 7.999}, "sites": [["Ca", "2d", "1/3", "2/3", 0.323], ["Mg", "1a", 0, 0, 0], ["O", "1b", 0, 0, 0.5], ["O", "2d", "1/3", "2/3", 0.8536]], "relaxed_in": "r²SCAN", "starting_structure": "a calculated one from the Open Quantum Materials Database"}, "ground_state": {"method": "r²SCAN", "program": "dft", "energy_above_hull_meV_per_atom": 80, "magnetic_order": "none"}, "notes_on_the_results": {"notes": ["ε∞ is 3.45 and ε₀ is 13.7, and 1/ε∞ − 1/ε₀, as a mean over directions, is 0.217. The longitudinal polar modes that screen most lie at about 75 meV.", "Electrons, at M: the conductivity mass is 0.71, and α uses ⟨√m⟩² = 0.75. Summed over the polar modes, α is 2.54, and with a mean phonon of 74 meV the length √(ħ/2mω) is 8.3 Å. The polaron is bound by 196 meV, and its mass is 1.3. By direction and band, the masses run from about 0.45 to 1.6 or more, so one mass stands for them only roughly.", "Holes, at Γ: the conductivity mass is 1.6, and α uses ⟨√m⟩² = 1.4. Summed over the polar modes, α is 3.50, and with a mean phonon of 74 meV the length √(ħ/2mω) is 6.0 Å. The polaron is bound by 273 meV, and its mass is 3.7. By direction and band, the masses run from about 0.52 to 1.9 or more, so one mass stands for them only roughly.", "Each band within 0.12 eV of an edge is calculated out to 0.4 Å⁻¹ from it, and interpolated smoothly between the calculated directions. The conductivity mass is from the carriers' mean squared speed in those bands, by Boltzmann's weights. Their kT is set to two fifths of the phonons' energy, so that a parabolic band's current would be carried at that energy.", "For the coupling and the range of masses, a band is taken as a parabola in each direction, which understates α and the polaron's mass where it flattens further out. Where it doesn't reach the phonons' energy, the parabola is fitted where it comes nearest to that, and is rough. In the coupling, a split-off band counts by its Boltzmann factor at 300 K, or is left out if it's over 0.04 eV away and flat in some direction. A polaron's mass is the conductivity mass times the factor that Feynman's whole solution gives for the ellipsoid that best fits its band."]}, "run_times": {"this_property": ["r²SCAN DFPT Γ-point phonons, permittivity and Born charges with their ground state (6 atoms, 144 k-points, further k-points of its own for the field's response): 19 s on 4 vCPUs (AMD EPYC).", "r²SCAN single point with band energies, 2 runs (6 atoms, 144 k-points): 8 s (bands at 56 k-points) and 10 s (bands at 98 k-points) on 4 vCPUs (AMD EPYC).", "Together these used 2.5 vCPU-minutes."]}}